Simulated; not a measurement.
{"formula": "LaCuAu4Al2", "space_group": "R-3m", "property": "optical response and colour of a metal", "method": {"name": "r²SCAN", "program": "dft", "known_error": "In our tests on 21 metals, its reflectance near 633 nm missed the measured one by 4 percentage points in the median, but by 19 to 28 in copper, TiN and AuAl₂, and in an earlier test by 38 in VN."}, "notes": ["The spectrum is that of independent particles, without local fields or spin–orbit coupling. The free electrons' damping isn't calculated, but taken as 0.1 eV. The transitions between bands are smeared by 0.1 eV, and their lifetimes, which would smooth peaks and dips, are left out.", "A reflectance is a flat surface's at normal incidence, and the colour is that of its mirror reflection in daylight. They and ε are means over polarisations. The film is free-standing and has that mean ε, and the sunlight is AM1.5G. The sphere is far smaller than the wavelength, and a value for a range is a mean over photon energy.", "r²SCAN puts the filled d bands of Au too high, so any transitions from them begin too low, in a true metal by some tenths of an eV. r²SCAN misplaces the f levels of La, so the transitions from or to them are unreliable.", "The lowest plasmon is taken as the first energy at which ε₁ rises through zero with an ε₂ under 2, or under 5 if that zero is sharp. The strongest peak of energy loss can lie far higher. Over 8 eV ε₁ often grazes zero, so the plasmon can be many eV wide, and another zero could have counted. Its energy hasn't been tested against measurement."], "structure": {"cell": {"a": 4.382, "c": 27.347}, "sites": [["La", "3a", 0, 0, 0], ["Cu", "3b", 0, 0, 0.5], ["Au", "6c", 0, 0, 0.1342], ["Au", "6c", 0, 0, 0.4024], ["Al", "6c", 0, 0, 0.2347]], "relaxed_in": "r²SCAN", "starting_structure": "a calculated one from the Alexandria database"}, "values": {"unscreened_plasma_energy_of_free_electrons_eV": 5.33, "least_unscreened_plasma_energy_over_polarisations_eV": 3.29, "polarisation_of_plasmon_and_onset": "across c", "lowest_plasmon_eV": 12.11, "interband_onset_eV": null, "reflectance_percent": {"450 nm": 52, "550 nm": 69, "633 nm": 70, "650 nm": 69}, "permittivity_at_633_nm": {"ε1": -14, "ε2": 20}, "interband_ε2": {"0.5 eV": 71, "0.75 eV": 57, "1 eV": 43, "1.25 eV": 31, "1.5 eV": 27, "2 eV": 19, "3 eV": 8.2, "5 eV": 5.8}, "plasmonic_quality_−ε1/ε2_at_633_nm": 0.67, "colour_CIELAB": {"L*": 86, "a*": -2, "b*": 14, "C*": 14}, "sunlight_absorbed_by_an_opaque_piece_percent": 31, "daylight_through_a_10_nm_film_percent": 29, "width_of_hyperbolic_range_eV": 0.0, "absorption_of_a_small_sphere_in_water_um2_per_um3": {"400 to 700 nm": 23, "700 to 1350 nm": 3.5}, "mean_interband_ε2_from_800_to_2500_nm": 43}, "ground_state": {"method": "r²SCAN", "program": "dft", "energy_above_hull_meV_per_atom": 72, "magnetic_order": "none"}, "notes_on_the_results": {"notes": ["The free electrons' plasma energy is 5.33 eV (6.1 across c and 3.3 along c). The plasmon is given for light polarised across c, where the crystal conducts best. That polarisation's ε₁ first rises through zero at 8.98 eV, but with an ε₂ of 2.8 that is too damped to count as a plasmon. With such a loss a zero counts only if its width is under a fifth of its energy, and this one's width is 5.08 eV. The lowest zero that is sharp, or has little loss, is the plasmon at 12.11 eV.", "For light polarised across c, the ε₂ of the transitions between bands is already over 1 at 0.3 eV, the lowest energy that is looked at, so no onset is given. A clear window, in which it stays under 1 just above the plasmon, is looked for only where the plasmon lies under 5 eV.", "Between 0.5 and 5 eV, a small sphere of it in water absorbs with its most prominent peak at 4.50 eV, where its cross-section for each volume is 83 μm² per μm³ and ε is −2.0 + 5.0i for the polarisation that absorbs most. The sphere's plasmon needs ε₁ near −3.5 and a small ε₂.", "From 0.42 eV to 1.17 eV, ε₁ is negative for one polarisation and positive for another, and that is the widest of several such stretches. But to count as hyperbolic it has to be larger in size than ε₂ in both, and no such range is 0.05 eV wide. Within that stretch it comes nearest at 0.60 eV, where ε is −103 + 92i across c and 34 + 44i along c."]}, "run_times": {"this_property": ["r²SCAN single point with independent-particle optics (8 atoms, 400 k-points, 114 bands, k·p interpolation between the k-points): 39 s on 4 vCPUs (AMD EPYC)."]}}